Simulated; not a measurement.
{"material": "amorphous SiO₂/largely crystalline HfO₂ with an oxide layer of 75% Ce and 25% Nb", "family": "dipole layers between amorphous silica and largely crystalline hafnia", "design": {"dopant": "Nb", "codopant": "Ce", "share": 75}, "added_cations_1e14_per_cm2": {"Ce": 5.44, "Nb": 1.81}, "method": "Learned potentials made this structure. NEP89 quenched the two films, and PET-MAD relaxed them, and then, with every mass set to 25 u, melted the middle of the stack at 5000 K, held it at 3200 K for 4.5 ps, cooled it to 1400 K in 9 ps and then to 100 K, and relaxed it. r²SCAN at 500 eV (PAW, Γ point, dipole correction) then relaxed it for up to 12 steps, towards 0.12 eV/Å. Atoms tagged 0 stayed where the potentials put them, and those tagged 2 moved as one body. The undoped stacks' and crystalline oxides' values were calculated beforehand in the DFT code, with the same PAW files. A threshold shift is the vacuum step of a blank, which is the same stack with a layer of HfO₂, less this stack's.", "check_against_measurements": "This method missed its check: for six elements, differences between mean shifts were 0.32 V off, where 0.25 was allowed and predicting no change gives 0.44. That supports a large change's direction, and not its size. The other quantities are unchecked. No measured shift was compared for Ce. No measured shift was compared for Nb.", "limits": "There is no silicon channel, gate metal or fixed charge, and the layer was put at the interface by hand. The potentials have no explicit long-range electrostatics. PET-MAD's energies favour large dipoles more than r²SCAN's do, so it probably exaggerates differences between layers. The slab's free faces can set its gap. The melt's height is fixed by an assumed volume for each oxide, which the added thickness mostly repeats.", "note": "This is one small glass. Its step scatters from glass to glass by 0.6 to 1.2 V, depending on the layer, so only the mean of many is a prediction. A state's shares are as the DFT code divides it among the atoms, and another division would give other shares.", "zero_of_the_shifts": "The blank only adds HfO₂ to HfO₂, which should shift nothing, yet its vacuum step lies 0.26 ± 0.05 V from that of the stack with no layer, for an unknown cause. So the zero of these shifts is unsure by about that much, and those from the blank were mostly more negative than the measured ones.", "threshold_shift_of_all_cells_V": {"mean": -0.548, "standard_error": 0.058, "cells": 121, "mean_from_the_stack_with_no_layer": -0.285}, "r2SCAN": {"vacuum_step_hafnia_less_silica_eV": -0.758, "slab_gap_eV": 1.673, "highest_filled_state_shares": {"Si": 0.0, "O": 0.95, "Hf": 0.05, "Ce": 0.0, "Nb": 0.0}, "lowest_empty_state_shares": {"Si": 0.0, "O": 0.05, "Hf": 0.0, "Ce": 0.94, "Nb": 0.0}, "threshold_shift_V": -0.637, "largest_force_left_eV_per_angstrom": 0.117, "dopants": {"Ce": {"effective_coordination_number": 4.86, "oxygen_bond_angstrom": 2.219, "share_of_its_oxygens_on_Si": 0.23, "share_of_its_oxygens_on_Hf": 0.58}, "Nb": {"effective_coordination_number": 4.17, "oxygen_bond_angstrom": 1.884, "share_of_its_oxygens_on_Si": 0.14, "share_of_its_oxygens_on_Hf": 0.14}}, "Si_O_Si_bridges": 43, "oxygens_on_one_Si": 10, "O_O_bonds": 0}, "structure_from_the_learned_potentials": {"cell_angstrom": [10.5, 10.5, 30.0], "elements": "Si O O Si O O O O O O O O O O Si O O O O Si O Si O Si O O O Si O O Si O Si Si O O O O O Si O O Si Si Si Si Si O O O O O O Si Si O O O Si Si Si Si O O O O O O Si Si O O O O Hf O O Hf Hf O O Hf O O O O O Hf Hf O O Hf Hf O O Hf O O O O O Hf O O O Hf Hf Hf O O Hf O O O Hf O O O O O O O O Hf O Hf Hf Hf Hf O O O O O O O O Hf Hf Hf Hf O O O O Ce Ce O Ce Ce O O O O O O Ce Nb Ce O O O O Nb O O O O O", "tags": "1001111100110100100000001010110110011001000101000001100100111100111110012212212222211111122211212111212122211212122211221122112121112212122211111111111111111111111111111", "positions_angstrom": [[5.301, 5.268, 10.115], [6.033, 1.217, 6.513], [3.886, 8.082, 8.829], [5.687, 2.76, 11.705], [4.93, 8.166, 14.511], [2.991, 7.679, 12.62], [10.438, 0.965, 9.494], [6.862, 5.468, 10.661], [4.447, 2.524, 8.24], [1.002, 2.716, 5.476], [8.722, 6.583, 20.7], [5.339, 1.266, 11.194], [8.086, 0.843, 8.199], [1.85, 7.633, 10.142], [3.244, 1.565, 8.769], [6.092, 9.52, 8.045], [1.614, 5.602, 11.842], [9.304, 9.105, 8.248], [6.905, 5.936, 6.242], [1.547, 9.244, 6.08], [5.449, 5.414, 8.492], [9.769, 4.477, 8.709], [0.288, 3.91, 7.609], [2.596, 6.413, 6.203], [2.045, 5.423, 15.845], [10.462, 9.365, 5.801], [8.548, 10.116, 10.638], [6.982, 0.121, 7.215], [4.769, 6.723, 17.048], [4.961, 3.769, 10.681], [2.14, 1.703, 6.091], [9.315, 5.02, 11.778], [3.61, 8.705, 13.757], [4.805, 9.402, 9.016], [7.857, 9.764, 6.147], [8.721, 3.645, 9.629], [4.079, 6.155, 10.735], [8.753, 5.523, 8.019], [1.642, 5.239, 5.605], [5.348, 10.268, 11.863], [5.622, 3.816, 6.34], [9.032, 7.354, 6.184], [8.516, 5.862, 6.455], [8.386, 10.075, 12.282], [4.952, 2.414, 6.689], [0.922, 1.625, 10.632], [9.152, 8.893, 6.612], [4.192, 6.049, 6.184], [2.104, 0.169, 5.539], [2.278, 7.878, 5.498], [9.487, 4.816, 5.594], [2.475, 1.799, 10.168], [0.518, 3.124, 11.278], [5.515, 5.344, 6.856], [2.284, 7.912, 8.58], [5.243, 9.322, 10.558], [2.138, 6.531, 7.758], [2.01, 1.713, 7.727], [9.127, 10.5, 9.174], [2.662, 6.785, 11.319], [0.362, 4.778, 11.237], [8.057, 4.382, 10.944], [3.814, 0.082, 8.607], [1.738, 9.137, 7.684], [0.306, 5.219, 9.693], [8.774, 0.984, 13.043], [9.06, 8.3, 18.838], [6.768, 9.982, 12.575], [5.219, 1.449, 16.247], [0.465, 4.179, 6.018], [3.65, 2.209, 5.742], [2.481, 8.949, 14.941], [7.311, 10.096, 24.457], [2.063, 3.085, 24.475], [7.592, 8.352, 20.363], [2.064, 10.089, 24.463], [4.507, 6.582, 24.524], [2.36, 8.343, 20.406], [5.936, 3.085, 22.983], [9.751, 3.089, 24.521], [7.311, 3.092, 24.451], [0.691, 10.09, 22.991], [9.752, 6.592, 24.515], [1.12, 8.07, 18.824], [1.104, 1.2, 18.841], [3.46, 6.616, 20.609], [3.498, 3.058, 20.665], [4.967, 3.074, 19.197], [7.608, 4.861, 20.339], [2.063, 6.592, 24.473], [4.507, 3.08, 24.519], [0.693, 3.091, 23.0], [2.371, 4.829, 20.385], [6.276, 4.902, 18.774], [10.076, 4.84, 22.705], [10.172, 6.598, 19.272], [2.099, 8.337, 22.511], [3.488, 10.107, 20.642], [8.731, 10.07, 20.608], [3.728, 1.757, 15.58], [7.348, 8.339, 22.506], [7.451, 2.418, 14.017], [10.074, 8.341, 22.699], [6.252, 8.421, 18.762], [2.102, 4.842, 22.518], [8.606, 8.34, 24.088], [3.355, 1.332, 24.096], [7.713, 1.332, 20.386], [7.28, 6.766, 15.982], [7.349, 4.847, 22.502], [4.956, 10.135, 19.186], [4.506, 10.082, 24.521], [3.68, 8.405, 18.763], [9.752, 10.09, 24.514], [8.602, 1.34, 24.085], [7.346, 1.34, 22.499], [6.479, 1.21, 15.272], [3.671, 1.352, 18.779], [10.075, 1.343, 22.701], [4.82, 1.333, 22.7], [6.194, 9.972, 20.863], [9.061, 1.226, 18.73], [4.825, 4.836, 22.708], [3.355, 8.332, 24.097], [8.988, 4.989, 18.694], [4.893, 6.622, 19.123], [8.603, 4.84, 24.088], [10.201, 10.028, 19.069], [5.937, 10.086, 22.989], [0.986, 3.104, 20.755], [9.235, 8.927, 13.008], [6.198, 6.62, 20.777], [2.099, 1.344, 22.511], [4.823, 8.334, 22.706], [0.93, 6.58, 20.904], [7.313, 6.591, 24.467], [0.929, 10.012, 20.775], [0.694, 6.59, 22.996], [5.942, 6.586, 22.994], [3.358, 4.833, 24.101], [2.37, 1.353, 20.419], [6.212, 1.299, 19.114], [8.728, 3.123, 20.452], [6.217, 3.208, 20.834], [4.111, 10.023, 12.878], [6.281, 8.498, 16.183], [2.239, 7.375, 16.714], [1.819, 3.129, 13.807], [6.149, 4.972, 16.357], [10.006, 9.09, 15.071], [0.526, 9.901, 17.104], [0.823, 0.789, 11.998], [4.979, 10.477, 17.008], [0.313, 7.378, 16.14], [1.615, 2.85, 16.767], [5.573, 2.807, 13.284], [2.116, 0.742, 16.764], [2.683, 3.761, 15.376], [10.265, 3.152, 18.774], [4.378, 4.404, 15.158], [3.798, 4.811, 18.879], [8.215, 9.451, 15.859], [7.498, 3.858, 15.326], [0.294, 1.953, 13.505], [9.481, 3.109, 13.953], [0.565, 0.774, 14.886], [7.352, 3.11, 11.703], [1.068, 5.048, 18.827], [5.43, 2.794, 17.167]]}, "structure_after_r2SCAN": {"cell_angstrom": [10.5, 10.5, 30.0], "elements": "Si O O Si O O O O O O O O O O Si O O O O Si O Si O Si O O O Si O O Si O Si Si O O O O O Si O O Si Si Si Si Si O O O O O O Si Si O O O Si Si Si Si O O O O O O Si Si O O O O Hf O O Hf Hf O O Hf O O O O O Hf Hf O O Hf Hf O O Hf O O O O O Hf O O O Hf Hf Hf O O Hf O O O Hf O O O O O O O O Hf O Hf Hf Hf Hf O O O O O O O O Hf Hf Hf Hf O O O O Ce Ce O Ce Ce O O O O O O Ce Nb Ce O O O O Nb O O O O O", "tags": "1001111100110100100000001010110110011001000101000001100100111100111110012212212222211111122211212111212122211212122211221122112121112212122211111111111111111111111111111", "positions_angstrom": [[5.299, 5.238, 10.111], [6.033, 1.217, 6.513], [3.886, 8.082, 8.829], [5.702, 2.713, 11.678], [4.868, 8.089, 14.48], [2.964, 7.657, 12.585], [10.437, 0.958, 9.45], [6.854, 5.429, 10.668], [4.447, 2.524, 8.24], [1.002, 2.716, 5.476], [8.692, 6.462, 20.54], [5.353, 1.223, 11.16], [8.086, 0.843, 8.199], [1.84, 7.616, 10.133], [3.244, 1.565, 8.769], [6.092, 9.52, 8.045], [1.608, 5.568, 11.831], [9.304, 9.105, 8.248], [6.905, 5.936, 6.242], [1.547, 9.244, 6.08], [5.449, 5.414, 8.492], [9.769, 4.477, 8.709], [0.288, 3.91, 7.609], [2.596, 6.413, 6.203], [2.038, 5.289, 15.701], [10.462, 9.365, 5.801], [8.538, 10.105, 10.614], [6.982, 0.121, 7.215], [4.721, 6.604, 16.92], [4.969, 3.732, 10.669], [2.14, 1.703, 6.091], [9.31, 4.986, 11.771], [3.59, 8.679, 13.711], [4.805, 9.402, 9.016], [7.857, 9.764, 6.147], [8.722, 3.629, 9.613], [4.065, 6.114, 10.722], [8.753, 5.523, 8.019], [1.642, 5.239, 5.605], [5.349, 10.234, 11.843], [5.622, 3.816, 6.34], [9.032, 7.354, 6.184], [8.516, 5.862, 6.455], [8.381, 9.977, 12.244], [4.952, 2.414, 6.689], [0.917, 1.601, 10.594], [9.152, 8.893, 6.612], [4.192, 6.049, 6.184], [2.104, 0.169, 5.539], [2.278, 7.878, 5.498], [9.487, 4.816, 5.594], [2.477, 1.793, 10.165], [0.498, 3.09, 11.235], [5.515, 5.344, 6.856], [2.284, 7.912, 8.58], [5.246, 9.282, 10.55], [2.138, 6.531, 7.758], [2.01, 1.713, 7.727], [9.124, 10.495, 9.161], [2.648, 6.75, 11.294], [0.353, 4.747, 11.23], [8.056, 4.348, 10.936], [3.814, 0.082, 8.607], [1.738, 9.137, 7.684], [0.298, 5.219, 9.696], [8.811, 0.84, 13.057], [9.039, 8.18, 18.685], [6.765, 9.93, 12.553], [5.183, 1.315, 16.108], [0.465, 4.179, 6.018], [3.65, 2.209, 5.742], [2.447, 8.943, 14.878], [7.273, 9.965, 24.295], [2.025, 2.954, 24.312], [7.568, 8.231, 20.208], [2.025, 9.959, 24.3], [4.468, 6.451, 24.361], [2.317, 8.219, 20.246], [5.897, 2.954, 22.821], [9.712, 2.958, 24.358], [7.272, 2.962, 24.288], [0.652, 9.96, 22.828], [9.714, 6.461, 24.352], [1.128, 7.881, 18.629], [1.054, 1.078, 18.688], [3.423, 6.495, 20.446], [3.458, 2.934, 20.504], [4.924, 2.952, 19.045], [7.578, 4.736, 20.186], [2.025, 6.461, 24.311], [4.468, 2.949, 24.356], [0.654, 2.961, 22.837], [2.329, 4.707, 20.226], [6.23, 4.773, 18.625], [10.037, 4.709, 22.543], [10.134, 6.467, 19.109], [2.061, 8.207, 22.349], [3.442, 9.99, 20.495], [8.689, 9.955, 20.448], [3.713, 1.618, 15.399], [7.309, 8.209, 22.344], [7.465, 2.29, 13.97], [10.036, 8.21, 22.537], [6.234, 8.304, 18.595], [2.064, 4.712, 22.356], [8.567, 8.21, 23.926], [3.317, 1.202, 23.934], [7.664, 1.22, 20.228], [7.239, 6.664, 15.828], [7.311, 4.717, 22.339], [4.913, 10.009, 19.054], [4.468, 9.952, 24.359], [3.658, 8.298, 18.613], [9.714, 9.96, 24.351], [8.564, 1.209, 23.922], [7.308, 1.21, 22.337], [6.466, 1.035, 15.175], [3.623, 1.221, 18.63], [10.036, 1.212, 22.538], [4.781, 1.202, 22.537], [6.156, 9.84, 20.7], [9.005, 1.108, 18.57], [4.786, 4.706, 22.546], [3.317, 8.201, 23.934], [8.938, 4.866, 18.544], [4.864, 6.495, 18.993], [8.564, 4.709, 23.926], [10.143, 9.931, 18.911], [5.898, 9.955, 22.826], [0.939, 2.975, 20.584], [9.194, 8.77, 12.906], [6.169, 6.499, 20.616], [2.061, 1.214, 22.349], [4.784, 8.203, 22.543], [0.891, 6.456, 20.736], [7.274, 6.46, 24.305], [0.881, 9.866, 20.599], [0.655, 6.46, 22.834], [5.903, 6.456, 22.831], [3.32, 4.702, 23.939], [2.326, 1.234, 20.268], [6.169, 1.175, 18.953], [8.7, 3.002, 20.296], [6.189, 3.076, 20.668], [4.106, 9.999, 12.854], [6.331, 8.44, 16.083], [2.303, 7.227, 16.584], [1.819, 3.037, 13.685], [6.123, 4.868, 16.232], [10.077, 9.005, 14.931], [0.512, 9.78, 16.976], [0.81, 0.722, 11.93], [4.912, 10.348, 16.867], [0.386, 7.281, 15.982], [1.665, 2.734, 16.658], [5.6, 2.735, 13.259], [2.127, 0.62, 16.657], [2.698, 3.633, 15.251], [10.227, 3.03, 18.624], [4.377, 4.302, 15.015], [3.751, 4.697, 18.718], [8.284, 9.341, 15.742], [7.508, 3.65, 15.334], [0.291, 1.882, 13.437], [9.479, 3.046, 13.851], [0.58, 0.718, 14.829], [7.366, 3.052, 11.667], [1.02, 4.905, 18.673], [5.36, 2.669, 17.018]]}, "run_times": ["melt and quench of 2 cells with the learned potential PET-MAD, 64 runs (169 atoms): 2,095 to 5,695 s each on 4 vCPUs (AMD EPYC, Intel Xeon).", "r²SCAN relaxation, 127 runs (169 atoms): 546 to 6,864 s each on 16 vCPUs (AMD EPYC, Intel Xeon).", "HSE06 single point, 4 runs (169 atoms): 672 to 1,962 s each on 16 vCPUs (AMD EPYC, Intel Xeon).", "r²SCAN relaxation, with no result as it passed its time limit: 21,604 s on 16 vCPUs (Intel Xeon)."]}